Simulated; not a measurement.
{"material": "amorphous Ta₀.₇Hf₀.₃O₂.₃₅ on GaN", "family": "amorphous insulators on GaN and silicon carbide", "design": {"channel": "GaN", "host": "Ta", "guest": "Hf", "share": 0.3, "nitrogen": 0}, "what": "one periodic stack of amorphous Ta₀.₇Hf₀.₃O₂.₃₅ and GaN(0001), with two interfaces", "formula": "Ga120Hf9Ta22H18N120O82", "method": "Quenched from the melt with the learned potential PET-MAD, and partly relaxed in r²SCAN with the channel's inner planes held. The barriers use this stack's line-up, HSE06 edges for the channel, and dielectric-dependent PBE0 edges for the vibrating glass. The channel is two mirrored halves, whose backs are capped with hydrogen and face each other across a gap.", "check_against_measurements": {"summary": "Barriers for holes were compared with 18 photoemission values from three groups, mostly of simple oxides on GaN. A change of insulator within one group's values was 0.63 eV off, against 1.03 eV for predicting no change, but among the metal oxides alone it was hardly better than predicting no change. Barriers for electrons failed the same check (1.6 eV off, no better than no change), and oxynitrides, the interface's own dipole and the other properties are unchecked.", "properties": {"barrier for holes": {"bar": "missed, with an error in a change of 0.63 eV, where 0.5 was allowed and predicting no change gives 1.03", "least_change_taken_as_resolved": "0.65 eV"}}, "failed": {"barrier for electrons": "an error in a change of 1.63 eV, against a bar of 0.50 and 1.60 for predicting no change"}}, "known_limit": "Against 12 measured cases on GaN and SiC, ten of this method's conduction edges were within about 0.8 eV, as often high as low. MgO's was about 3 eV too low, and that of an oxide of Al and Ti 1.5 eV too high. So a change in the barrier for electrons between insulators was no better than predicting none.", "caveats": ["By our own rule, a cell is partly crystallised if its cations' strongest Bragg peak is over half a perfect crystal's. Glassy ones have 0.15 to 0.4 of it, and some lie between.", "The hybrid's gaps of these glasses can miss those of real films by about 2 eV either way. Silica's is 9.9 eV against a measured 8.9 (Afanas'ev and Stesmans, 2000), and MgO's barriers on GaN are 2.3 eV for holes and 0.1 for electrons, against a measured 1.2 and 2.8 (Supardan and colleagues, 2019)."], "against_photoemission": "This very pair wasn't compared. In the check's Ta₂O₅ on GaN, the insulator's conduction edge over the channel's valence edge is 0.78 eV above one group's measured value, and the barrier for holes is 0.44 eV above one group's measured value. This design may miss by another amount.", "quench_ps": 13.8, "partly_crystallised": false, "strongest_bragg_peak_of_the_cations": 0.3, "barriers_ev": {"electrons": 1.542, "holes": 1.049}, "r2scan_gap_at_one_k_point_ev": 2.231, "largest_force_left_ev_angstrom": 0.094, "structure_from_learned_potential": {"lattice_angstrom": [[9.567, 5.524, 0.0], [-9.567, 5.524, 0.0], [0.0, 0.0, 46.887]], "sites_fractional": [["Ga", 0.9957, 0.499, 0.5969], ["Ga", 0.1598, 0.8313, 0.5997], ["Ga", 0.9918, 0.9937, 0.5993], ["Ga", 0.1606, 0.3323, 0.5991], ["Ga", 0.3302, 0.6683, 0.5975], ["Ga", 0.3333, 0.1653, 0.6011], ["Ga", 0.4973, 0.4988, 0.5909], ["Ga", 0.661, 0.833, 0.5986], ["Ga", 0.5, 0.9993, 0.5986], ["Ga", 0.6668, 0.3313, 0.5973], ["Ga", 0.8301, 0.663, 0.5948], ["Ga", 0.8309, 0.1631, 0.6004], ["N", 0.1625, 0.6676, 0.5844], ["N", 0.3299, 0.9983, 0.5862], ["N", 0.1644, 0.1643, 0.5877], ["N", 0.3298, 0.4986, 0.5845], ["N", 0.4955, 0.8327, 0.5843], ["N", 0.4973, 0.331, 0.5847], ["N", 0.6628, 0.6669, 0.5839], ["N", 0.83, 0.9972, 0.5844], ["N", 0.6661, 0.1642, 0.5844], ["N", 0.8297, 0.4964, 0.583], ["N", 0.9968, 0.8329, 0.5837], ["N", 0.9952, 0.3304, 0.5846], ["Ga", 0.1658, 0.6674, 0.543], ["Ga", 0.3327, 0.9993, 0.544], ["Ga", 0.1663, 0.1659, 0.5443], ["Ga", 0.331, 0.4998, 0.5423], ["Ga", 0.4997, 0.8338, 0.543], ["Ga", 0.4996, 0.331, 0.5424], ["Ga", 0.6676, 0.6688, 0.5419], ["Ga", 0.8334, 0.0003, 0.5434], ["Ga", 0.6674, 0.1657, 0.5432], ["Ga", 0.8332, 0.499, 0.5421], ["Ga", 0.0008, 0.8344, 0.5427], ["Ga", 0.9984, 0.3321, 0.5433], ["N", 0.0, 0.5, 0.5294], ["N", 0.1667, 0.8333, 0.5294], ["N", 0.0, 0.0, 0.5294], ["N", 0.1667, 0.3333, 0.5294], ["N", 0.3333, 0.6667, 0.5294], ["N", 0.3333, 0.1667, 0.5294], ["N", 0.5, 0.5, 0.5294], ["N", 0.6667, 0.8333, 0.5294], ["N", 0.5, 0.0, 0.5294], ["N", 0.6667, 0.3333, 0.5294], ["N", 0.8333, 0.6667, 0.5294], ["N", 0.8333, 0.1667, 0.5294], ["Ga", 0.0, 0.5, 0.4876], ["Ga", 0.1667, 0.8333, 0.4876], ["Ga", 0.0, 0.0, 0.4876], ["Ga", 0.1667, 0.3333, 0.4876], ["Ga", 0.3333, 0.6667, 0.4876], ["Ga", 0.3333, 0.1667, 0.4876], ["Ga", 0.5, 0.5, 0.4876], ["Ga", 0.6667, 0.8333, 0.4876], ["Ga", 0.5, 0.0, 0.4876], ["Ga", 0.6667, 0.3333, 0.4876], ["Ga", 0.8333, 0.6667, 0.4876], ["Ga", 0.8333, 0.1667, 0.4876], ["N", 0.1667, 0.6667, 0.474], ["N", 0.3333, 1.0, 0.474], ["N", 0.1667, 0.1667, 0.474], ["N", 0.3333, 0.5, 0.474], ["N", 0.5, 0.8333, 0.474], ["N", 0.5, 0.3333, 0.474], ["N", 0.6667, 0.6667, 0.474], ["N", 0.8333, 1.0, 0.474], ["N", 0.6667, 0.1667, 0.474], ["N", 0.8333, 0.5, 0.474], ["N", 0.0, 0.8333, 0.474], ["N", 1.0, 0.3333, 0.474], ["Ga", 0.1667, 0.6667, 0.4322], ["Ga", 0.3333, 1.0, 0.4322], ["Ga", 0.1667, 0.1667, 0.4322], ["Ga", 0.3333, 0.5, 0.4322], ["Ga", 0.5, 0.8333, 0.4322], ["Ga", 0.5, 0.3333, 0.4322], ["Ga", 0.6667, 0.6667, 0.4322], ["Ga", 0.8333, 1.0, 0.4322], ["Ga", 0.6667, 0.1667, 0.4322], ["Ga", 0.8333, 0.5, 0.4322], ["Ga", 0.0, 0.8333, 0.4322], ["Ga", 1.0, 0.3333, 0.4322], ["N", 0.0, 0.5, 0.4186], ["N", 0.1667, 0.8333, 0.4186], ["N", 0.0, 0.0, 0.4186], ["N", 0.1667, 0.3333, 0.4186], ["N", 0.3333, 0.6667, 0.4186], ["N", 0.3333, 0.1667, 0.4186], ["N", 0.5, 0.5, 0.4186], ["N", 0.6667, 0.8333, 0.4186], ["N", 0.5, 0.0, 0.4186], ["N", 0.6667, 0.3333, 0.4186], ["N", 0.8333, 0.6667, 0.4186], ["N", 0.8333, 0.1667, 0.4186], ["Ga", 0.0, 0.5, 0.3768], ["Ga", 0.1667, 0.8333, 0.3768], ["Ga", 0.0, 0.0, 0.3768], ["Ga", 0.1667, 0.3333, 0.3768], ["Ga", 0.3333, 0.6667, 0.3768], ["Ga", 0.3333, 0.1667, 0.3768], ["Ga", 0.5, 0.5, 0.3768], ["Ga", 0.6667, 0.8333, 0.3768], ["Ga", 0.5, 0.0, 0.3768], ["Ga", 0.6667, 0.3333, 0.3768], ["Ga", 0.8333, 0.6667, 0.3768], ["Ga", 0.8333, 0.1667, 0.3768], ["N", 0.1667, 0.6667, 0.3632], ["N", 0.3333, 1.0, 0.3632], ["N", 0.1667, 0.1667, 0.3632], ["N", 0.3333, 0.5, 0.3632], ["N", 0.5, 0.8333, 0.3632], ["N", 0.5, 0.3333, 0.3632], ["N", 0.6667, 0.6667, 0.3632], ["N", 0.8333, 1.0, 0.3632], ["N", 0.6667, 0.1667, 0.3632], ["N", 0.8333, 0.5, 0.3632], ["N", 0.0, 0.8333, 0.3632], ["N", 1.0, 0.3333, 0.3632], ["H", 0.3333, 1.0, 0.3414], ["H", 0.1667, 0.1667, 0.3414], ["H", 0.3333, 0.5, 0.3414], ["H", 0.5, 0.8333, 0.3414], ["H", 0.6667, 0.6667, 0.3414], ["H", 0.6667, 0.1667, 0.3414], ["H", 0.8333, 0.5, 0.3414], ["H", 0.0, 0.8333, 0.3414], ["H", 1.0, 0.3333, 0.3414], ["Ga", 0.001, 0.5024, 0.0015], ["Ga", 0.167, 0.8367, 1.0], ["Ga", 0.997, 0.002, 0.9997], ["Ga", 0.1671, 0.3391, 0.0012], ["Ga", 0.3344, 0.6703, 0.0006], ["Ga", 0.3307, 0.1695, 0.0001], ["Ga", 0.5015, 0.5056, 0.9999], ["Ga", 0.6672, 0.84, 0.9999], ["Ga", 0.4965, 0.0018, 0.0012], ["Ga", 0.6679, 0.3322, 0.9964], ["Ga", 0.835, 0.6715, 0.9984], ["Ga", 0.8347, 0.1715, 0.0045], ["N", 0.1688, 0.6714, 0.0141], ["N", 0.3301, 0.004, 0.014], ["N", 0.1638, 0.1696, 0.0133], ["N", 0.3354, 0.505, 0.0145], ["N", 0.499, 0.8351, 0.0143], ["N", 0.5024, 0.3365, 0.0117], ["N", 0.6684, 0.6721, 0.0128], ["N", 0.8331, 0.0016, 0.0151], ["N", 0.6639, 0.1688, 0.0139], ["N", 0.8307, 0.5007, 0.0121], ["N", 0.0013, 0.8374, 0.0134], ["N", 0.0034, 0.3398, 0.0156], ["Ga", 0.1675, 0.6677, 0.0555], ["Ga", 0.3323, 0.0001, 0.0554], ["Ga", 0.1659, 0.1666, 0.0551], ["Ga", 0.334, 0.501, 0.0556], ["Ga", 0.5001, 0.8332, 0.0555], ["Ga", 0.501, 0.3339, 0.0544], ["Ga", 0.6673, 0.6678, 0.0547], ["Ga", 0.8334, 0.9992, 0.0559], ["Ga", 0.6656, 0.1674, 0.0555], ["Ga", 0.8322, 0.4998, 0.0544], ["Ga", 0.0002, 0.8338, 0.0549], ["Ga", 0.0015, 0.3349, 0.0564], ["N", 0.0, 0.5, 0.069], ["N", 0.1667, 0.8333, 0.069], ["N", 0.0, 0.0, 0.069], ["N", 0.1667, 0.3333, 0.069], ["N", 0.3333, 0.6667, 0.069], ["N", 0.3333, 0.1667, 0.069], ["N", 0.5, 0.5, 0.069], ["N", 0.6667, 0.8333, 0.069], ["N", 0.5, 0.0, 0.069], ["N", 0.6667, 0.3333, 0.069], ["N", 0.8333, 0.6667, 0.069], ["N", 0.8333, 0.1667, 0.069], ["Ga", 0.0, 0.5, 0.1108], ["Ga", 0.1667, 0.8333, 0.1108], ["Ga", 0.0, 0.0, 0.1108], ["Ga", 0.1667, 0.3333, 0.1108], ["Ga", 0.3333, 0.6667, 0.1108], ["Ga", 0.3333, 0.1667, 0.1108], ["Ga", 0.5, 0.5, 0.1108], ["Ga", 0.6667, 0.8333, 0.1108], ["Ga", 0.5, 0.0, 0.1108], ["Ga", 0.6667, 0.3333, 0.1108], ["Ga", 0.8333, 0.6667, 0.1108], ["Ga", 0.8333, 0.1667, 0.1108], ["N", 0.1667, 0.6667, 0.1244], ["N", 0.3333, 1.0, 0.1244], ["N", 0.1667, 0.1667, 0.1244], ["N", 0.3333, 0.5, 0.1244], ["N", 0.5, 0.8333, 0.1244], ["N", 0.5, 0.3333, 0.1244], ["N", 0.6667, 0.6667, 0.1244], ["N", 0.8333, 1.0, 0.1244], ["N", 0.6667, 0.1667, 0.1244], ["N", 0.8333, 0.5, 0.1244], ["N", 0.0, 0.8333, 0.1244], ["N", 1.0, 0.3333, 0.1244], ["Ga", 0.1667, 0.6667, 0.1662], ["Ga", 0.3333, 1.0, 0.1662], ["Ga", 0.1667, 0.1667, 0.1662], ["Ga", 0.3333, 0.5, 0.1662], ["Ga", 0.5, 0.8333, 0.1662], ["Ga", 0.5, 0.3333, 0.1662], ["Ga", 0.6667, 0.6667, 0.1662], ["Ga", 0.8333, 1.0, 0.1662], ["Ga", 0.6667, 0.1667, 0.1662], ["Ga", 0.8333, 0.5, 0.1662], ["Ga", 0.0, 0.8333, 0.1662], ["Ga", 1.0, 0.3333, 0.1662], ["N", 0.0, 0.5, 0.1798], ["N", 0.1667, 0.8333, 0.1798], ["N", 0.0, 0.0, 0.1798], ["N", 0.1667, 0.3333, 0.1798], ["N", 0.3333, 0.6667, 0.1798], ["N", 0.3333, 0.1667, 0.1798], ["N", 0.5, 0.5, 0.1798], ["N", 0.6667, 0.8333, 0.1798], ["N", 0.5, 0.0, 0.1798], ["N", 0.6667, 0.3333, 0.1798], ["N", 0.8333, 0.6667, 0.1798], ["N", 0.8333, 0.1667, 0.1798], ["Ga", 0.0, 0.5, 0.2216], ["Ga", 0.1667, 0.8333, 0.2216], ["Ga", 0.0, 0.0, 0.2216], ["Ga", 0.1667, 0.3333, 0.2216], ["Ga", 0.3333, 0.6667, 0.2216], ["Ga", 0.3333, 0.1667, 0.2216], ["Ga", 0.5, 0.5, 0.2216], ["Ga", 0.6667, 0.8333, 0.2216], ["Ga", 0.5, 0.0, 0.2216], ["Ga", 0.6667, 0.3333, 0.2216], ["Ga", 0.8333, 0.6667, 0.2216], ["Ga", 0.8333, 0.1667, 0.2216], ["N", 0.1667, 0.6667, 0.2352], ["N", 0.3333, 1.0, 0.2352], ["N", 0.1667, 0.1667, 0.2352], ["N", 0.3333, 0.5, 0.2352], ["N", 0.5, 0.8333, 0.2352], ["N", 0.5, 0.3333, 0.2352], ["N", 0.6667, 0.6667, 0.2352], ["N", 0.8333, 1.0, 0.2352], ["N", 0.6667, 0.1667, 0.2352], ["N", 0.8333, 0.5, 0.2352], ["N", 0.0, 0.8333, 0.2352], ["N", 1.0, 0.3333, 0.2352], ["H", 0.3333, 1.0, 0.257], ["H", 0.1667, 0.1667, 0.257], ["H", 0.3333, 0.5, 0.257], ["H", 0.5, 0.8333, 0.257], ["H", 0.6667, 0.6667, 0.257], ["H", 0.6667, 0.1667, 0.257], ["H", 0.8333, 0.5, 0.257], ["H", 0.0, 0.8333, 0.257], ["H", 1.0, 0.3333, 0.257], ["O", 0.6368, 0.522, 0.7275], ["Ta", 0.721, 0.0871, 0.8533], ["O", 0.8351, 0.1372, 0.6385], ["Ta", 0.0876, 0.3872, 0.717], ["O", 0.1284, 0.3217, 0.8061], ["Ta", 0.1596, 0.515, 0.6574], ["O", 0.9785, 0.4639, 0.8609], ["O", 0.8059, 0.8495, 0.7404], ["O", 0.3207, 0.8046, 0.9089], ["O", 0.874, 0.3686, 0.9098], ["O", 0.2366, 0.4725, 0.6912], ["O", 0.7355, 0.9966, 0.7013], ["Ta", 0.185, 0.2455, 0.7734], ["O", 0.3736, 0.0134, 0.6892], ["O", 0.9853, 0.1918, 0.7152], ["O", 0.0848, 0.7421, 0.8612], ["Ta", 0.3031, 0.1635, 0.9225], ["Ta", 0.5003, 0.1473, 0.6611], ["O", 0.8207, 0.8963, 0.9164], ["O", 0.1169, 0.8308, 0.6381], ["O", 0.3723, 0.2923, 0.7577], ["O", 0.5843, 0.9876, 0.824], ["O", 0.8705, 0.1924, 0.9666], ["O", 0.6096, 0.6463, 0.8581], ["O", 0.1784, 0.4006, 0.8595], ["O", 0.99, 0.4986, 0.6365], ["O", 0.0351, 0.5221, 0.9628], ["O", 0.6331, 0.532, 0.7886], ["Hf", 0.0324, 0.3542, 0.8918], ["O", 0.6488, 0.2649, 0.6867], ["O", 0.038, 0.7514, 0.7958], ["O", 0.3614, 0.7416, 0.8482], ["O", 0.6684, 0.3215, 0.636], ["O", 0.3381, 0.6797, 0.9584], ["O", 0.8208, 0.7036, 0.8957], ["Hf", 0.6217, 0.1281, 0.7885], ["O", 0.6787, 0.4142, 0.8987], ["O", 0.6659, 0.8877, 0.9617], ["O", 0.0554, 0.8461, 0.6968], ["O", 0.6806, 0.0635, 0.9232], ["O", 0.8197, 0.8141, 0.6824], ["Hf", 0.7855, 0.9663, 0.6609], ["O", 0.9229, 0.6536, 0.7473], ["O", 0.3557, 0.0129, 0.8691], ["O", 0.465, 0.9429, 0.7759], ["O", 0.3011, 0.6549, 0.6357], ["O", 0.9765, 0.4826, 0.7938], ["Ta", 0.9725, 0.776, 0.8292], ["O", 0.92, 0.1995, 0.8579], ["Ta", 0.8365, 0.0317, 0.7354], ["O", 0.7858, 0.2243, 0.8177], ["Ta", 0.5671, 0.4037, 0.7587], ["O", 0.306, 0.1674, 0.9611], ["O", 0.8322, 0.5955, 0.844], ["O", 0.4597, 0.9778, 0.9632], ["O", 0.4294, 0.4754, 0.8236], ["O", 0.6427, 0.8293, 0.6369], ["O", 0.9773, 0.399, 0.6842], ["Hf", 0.8195, 0.4189, 0.6669], ["O", 0.3187, 0.2227, 0.8604], ["O", 0.8131, 0.7946, 0.8173], ["O", 0.32, 0.3447, 0.9141], ["O", 0.9872, 0.1847, 0.9145], ["Ta", 0.2759, 0.8195, 0.8694], ["O", 0.1974, 0.3852, 0.7493], ["O", 0.9676, 0.993, 0.9601], ["O", 0.9484, 0.9469, 0.6385], ["O", 0.028, 0.0949, 0.761], ["O", 0.1914, 0.688, 0.6828], ["Ta", 0.9476, 0.7842, 0.6578], ["O", 0.1034, 0.9662, 0.8363], ["Ta", 0.6215, 0.6511, 0.8177], ["O", 0.6391, 0.2869, 0.762], ["O", 0.2456, 0.6744, 0.7864], ["Ta", 0.3993, 0.8125, 0.8056], ["Hf", 0.509, 0.8795, 0.9373], ["O", 0.8491, 0.697, 0.9602], ["Ta", 0.8522, 0.063, 0.94], ["O", 0.1544, 0.8123, 0.9601], ["Hf", 0.9555, 0.8246, 0.9304], ["Ta", 0.2192, 0.8398, 0.7026], ["Ta", 0.0638, 0.6335, 0.7671], ["Hf", 0.8696, 0.5464, 0.883], ["O", 0.018, 0.6703, 0.9144], ["O", 0.2007, 0.3793, 0.9626], ["O", 0.3791, 0.1854, 0.6398], ["Ta", 0.6716, 0.2634, 0.9184], ["O", 0.2525, 0.19, 0.8078], ["O", 0.159, 0.3702, 0.6369], ["O", 0.2912, 0.8938, 0.8224], ["O", 0.5329, 0.7382, 0.8026], ["O", 0.1434, 0.9958, 0.9144], ["O", 0.8602, 0.5991, 0.6841], ["Hf", 0.9844, 0.3692, 0.8252], ["Ta", 0.1508, 0.6628, 0.9391], ["O", 0.6735, 0.3098, 0.9569], ["O", 0.6561, 0.1709, 0.8762], ["Ta", 0.3138, 0.076, 0.8331], ["O", 0.0396, 0.4989, 0.7381], ["O", 0.7501, 0.0877, 0.7615], ["Ta", 0.6751, 0.7587, 0.8911], ["O", 0.516, 0.6936, 0.9142], ["O", 0.186, 0.5197, 0.9152], ["O", 0.2077, 0.7924, 0.7403], ["O", 0.6892, 0.9154, 0.8713], ["O", 0.4787, 0.1633, 0.8118], ["Hf", 0.8219, 0.6997, 0.7194], ["O", 0.4655, 0.1596, 0.9156], ["Ta", 0.3374, 0.4942, 0.9378], ["O", 0.4854, 0.5239, 0.9611], ["O", 0.8215, 0.6436, 0.6335], ["O", 0.5185, 0.0237, 0.6379], ["Ta", 0.2709, 0.3318, 0.8374]]}, "structure_after_r2scan": {"lattice_angstrom": [[9.567, 5.524, 0.0], [-9.567, 5.524, 0.0], [0.0, 0.0, 46.887]], "sites_fractional": [["Ga", 0.9976, 0.4979, 0.5973], ["Ga", 0.1618, 0.8309, 0.5998], ["Ga", 0.9936, 0.9926, 0.5998], ["Ga", 0.1621, 0.3309, 0.5989], ["Ga", 0.3315, 0.6669, 0.5975], ["Ga", 0.3354, 0.165, 0.6014], ["Ga", 0.4988, 0.4984, 0.5915], ["Ga", 0.6628, 0.8321, 0.5991], ["Ga", 0.5018, 0.999, 0.5986], ["Ga", 0.6691, 0.3307, 0.5976], ["Ga", 0.8317, 0.663, 0.595], ["Ga", 0.8324, 0.1618, 0.6009], ["N", 0.164, 0.6669, 0.5846], ["N", 0.3318, 0.998, 0.5863], ["N", 0.1661, 0.163, 0.5876], ["N", 0.3311, 0.4975, 0.5843], ["N", 0.4975, 0.8319, 0.5846], ["N", 0.4995, 0.3308, 0.585], ["N", 0.6643, 0.6664, 0.584], ["N", 0.8317, 0.9964, 0.5848], ["N", 0.668, 0.1636, 0.5845], ["N", 0.8319, 0.4963, 0.5833], ["N", 0.9987, 0.8324, 0.5838], ["N", 0.9963, 0.3294, 0.5847], ["Ga", 0.1658, 0.6673, 0.5432], ["Ga", 0.333, 0.9993, 0.5441], ["Ga", 0.1664, 0.1656, 0.5444], ["Ga", 0.3312, 0.4997, 0.5423], ["Ga", 0.5001, 0.8338, 0.5432], ["Ga", 0.4998, 0.331, 0.5426], ["Ga", 0.6677, 0.6688, 0.5421], ["Ga", 0.8336, 0.0003, 0.5436], ["Ga", 0.6677, 0.1657, 0.5434], ["Ga", 0.8335, 0.499, 0.5423], ["Ga", 0.001, 0.8345, 0.5428], ["Ga", 0.9984, 0.3319, 0.5434], ["N", 0.0, 0.5, 0.5294], ["N", 0.1667, 0.8333, 0.5294], ["N", 0.0, 0.0, 0.5294], ["N", 0.1667, 0.3333, 0.5294], ["N", 0.3333, 0.6667, 0.5294], ["N", 0.3333, 0.1667, 0.5294], ["N", 0.5, 0.5, 0.5294], ["N", 0.6667, 0.8333, 0.5294], ["N", 0.5, 0.0, 0.5294], ["N", 0.6667, 0.3333, 0.5294], ["N", 0.8333, 0.6667, 0.5294], ["N", 0.8333, 0.1667, 0.5294], ["Ga", 0.0, 0.5, 0.4876], ["Ga", 0.1667, 0.8333, 0.4876], ["Ga", 0.0, 0.0, 0.4876], ["Ga", 0.1667, 0.3333, 0.4876], ["Ga", 0.3333, 0.6667, 0.4876], ["Ga", 0.3333, 0.1667, 0.4876], ["Ga", 0.5, 0.5, 0.4876], ["Ga", 0.6667, 0.8333, 0.4876], ["Ga", 0.5, 0.0, 0.4876], ["Ga", 0.6667, 0.3333, 0.4876], ["Ga", 0.8333, 0.6667, 0.4876], ["Ga", 0.8333, 0.1667, 0.4876], ["N", 0.1667, 0.6667, 0.474], ["N", 0.3333, 1.0, 0.474], ["N", 0.1667, 0.1667, 0.474], ["N", 0.3333, 0.5, 0.474], ["N", 0.5, 0.8333, 0.474], ["N", 0.5, 0.3333, 0.474], ["N", 0.6667, 0.6667, 0.474], ["N", 0.8333, 1.0, 0.474], ["N", 0.6667, 0.1667, 0.474], ["N", 0.8333, 0.5, 0.474], ["N", 0.0, 0.8333, 0.474], ["N", 1.0, 0.3333, 0.474], ["Ga", 0.1667, 0.6667, 0.4322], ["Ga", 0.3333, 1.0, 0.4322], ["Ga", 0.1667, 0.1667, 0.4322], ["Ga", 0.3333, 0.5, 0.4322], ["Ga", 0.5, 0.8333, 0.4322], ["Ga", 0.5, 0.3333, 0.4322], ["Ga", 0.6667, 0.6667, 0.4322], ["Ga", 0.8333, 1.0, 0.4322], ["Ga", 0.6667, 0.1667, 0.4322], ["Ga", 0.8333, 0.5, 0.4322], ["Ga", 0.0, 0.8333, 0.4322], ["Ga", 1.0, 0.3333, 0.4322], ["N", 0.0, 0.5, 0.4186], ["N", 0.1667, 0.8333, 0.4186], ["N", 0.0, 0.0, 0.4186], ["N", 0.1667, 0.3333, 0.4186], ["N", 0.3333, 0.6667, 0.4186], ["N", 0.3333, 0.1667, 0.4186], ["N", 0.5, 0.5, 0.4186], ["N", 0.6667, 0.8333, 0.4186], ["N", 0.5, 0.0, 0.4186], ["N", 0.6667, 0.3333, 0.4186], ["N", 0.8333, 0.6667, 0.4186], ["N", 0.8333, 0.1667, 0.4186], ["Ga", 0.0, 0.5, 0.3768], ["Ga", 0.1667, 0.8333, 0.3768], ["Ga", 0.0, 0.0, 0.3768], ["Ga", 0.1667, 0.3333, 0.3768], ["Ga", 0.3333, 0.6667, 0.3768], ["Ga", 0.3333, 0.1667, 0.3768], ["Ga", 0.5, 0.5, 0.3768], ["Ga", 0.6667, 0.8333, 0.3768], ["Ga", 0.5, 0.0, 0.3768], ["Ga", 0.6667, 0.3333, 0.3768], ["Ga", 0.8333, 0.6667, 0.3768], ["Ga", 0.8333, 0.1667, 0.3768], ["N", 0.1667, 0.6667, 0.3632], ["N", 0.3333, 1.0, 0.3632], ["N", 0.1667, 0.1667, 0.3632], ["N", 0.3333, 0.5, 0.3632], ["N", 0.5, 0.8333, 0.3632], ["N", 0.5, 0.3333, 0.3632], ["N", 0.6667, 0.6667, 0.3632], ["N", 0.8333, 1.0, 0.3632], ["N", 0.6667, 0.1667, 0.3632], ["N", 0.8333, 0.5, 0.3632], ["N", 0.0, 0.8333, 0.3632], ["N", 1.0, 0.3333, 0.3632], ["H", 0.3333, 1.0, 0.3414], ["H", 0.1667, 0.1667, 0.3414], ["H", 0.3333, 0.5, 0.3414], ["H", 0.5, 0.8333, 0.3414], ["H", 0.6667, 0.6667, 0.3414], ["H", 0.6667, 0.1667, 0.3414], ["H", 0.8333, 0.5, 0.3414], ["H", 0.0, 0.8333, 0.3414], ["H", 1.0, 0.3333, 0.3414], ["Ga", 0.0029, 0.5016, 0.0013], ["Ga", 0.1685, 0.8348, 0.9997], ["Ga", 0.9988, 0.0004, 0.9999], ["Ga", 0.1688, 0.3383, 0.0009], ["Ga", 0.3366, 0.6691, 0.0004], ["Ga", 0.3323, 0.1684, 0.9998], ["Ga", 0.5033, 0.5044, 0.0001], ["Ga", 0.6689, 0.839, 0.0], ["Ga", 0.4979, 0.0002, 0.001], ["Ga", 0.6699, 0.331, 0.9962], ["Ga", 0.8365, 0.6701, 0.9984], ["Ga", 0.8367, 0.1703, 0.0043], ["N", 0.171, 0.6704, 0.0141], ["N", 0.3315, 0.0028, 0.0138], ["N", 0.1659, 0.169, 0.0132], ["N", 0.3371, 0.5042, 0.0144], ["N", 0.5006, 0.8341, 0.0143], ["N", 0.5042, 0.3351, 0.0116], ["N", 0.6704, 0.6713, 0.0129], ["N", 0.835, 0.0005, 0.0151], ["N", 0.6658, 0.1676, 0.0137], ["N", 0.8325, 0.4995, 0.012], ["N", 0.0032, 0.8359, 0.0134], ["N", 0.0052, 0.339, 0.0154], ["Ga", 0.1678, 0.6676, 0.0554], ["Ga", 0.3324, 0.0, 0.0552], ["Ga", 0.1662, 0.1667, 0.055], ["Ga", 0.334, 0.501, 0.0556], ["Ga", 0.5001, 0.8331, 0.0555], ["Ga", 0.5012, 0.3336, 0.0543], ["Ga", 0.6676, 0.6677, 0.0547], ["Ga", 0.8335, 0.9991, 0.056], ["Ga", 0.6658, 0.1673, 0.0553], ["Ga", 0.8324, 0.4996, 0.0544], ["Ga", 0.0005, 0.8336, 0.0549], ["Ga", 0.0017, 0.3348, 0.0563], ["N", 0.0, 0.5, 0.069], ["N", 0.1667, 0.8333, 0.069], ["N", 0.0, 0.0, 0.069], ["N", 0.1667, 0.3333, 0.069], ["N", 0.3333, 0.6667, 0.069], ["N", 0.3333, 0.1667, 0.069], ["N", 0.5, 0.5, 0.069], ["N", 0.6667, 0.8333, 0.069], ["N", 0.5, 0.0, 0.069], ["N", 0.6667, 0.3333, 0.069], ["N", 0.8333, 0.6667, 0.069], ["N", 0.8333, 0.1667, 0.069], ["Ga", 0.0, 0.5, 0.1108], ["Ga", 0.1667, 0.8333, 0.1108], ["Ga", 0.0, 0.0, 0.1108], ["Ga", 0.1667, 0.3333, 0.1108], ["Ga", 0.3333, 0.6667, 0.1108], ["Ga", 0.3333, 0.1667, 0.1108], ["Ga", 0.5, 0.5, 0.1108], ["Ga", 0.6667, 0.8333, 0.1108], ["Ga", 0.5, 0.0, 0.1108], ["Ga", 0.6667, 0.3333, 0.1108], ["Ga", 0.8333, 0.6667, 0.1108], ["Ga", 0.8333, 0.1667, 0.1108], ["N", 0.1667, 0.6667, 0.1244], ["N", 0.3333, 1.0, 0.1244], ["N", 0.1667, 0.1667, 0.1244], ["N", 0.3333, 0.5, 0.1244], ["N", 0.5, 0.8333, 0.1244], ["N", 0.5, 0.3333, 0.1244], ["N", 0.6667, 0.6667, 0.1244], ["N", 0.8333, 1.0, 0.1244], ["N", 0.6667, 0.1667, 0.1244], ["N", 0.8333, 0.5, 0.1244], ["N", 0.0, 0.8333, 0.1244], ["N", 1.0, 0.3333, 0.1244], ["Ga", 0.1667, 0.6667, 0.1662], ["Ga", 0.3333, 1.0, 0.1662], ["Ga", 0.1667, 0.1667, 0.1662], ["Ga", 0.3333, 0.5, 0.1662], ["Ga", 0.5, 0.8333, 0.1662], ["Ga", 0.5, 0.3333, 0.1662], ["Ga", 0.6667, 0.6667, 0.1662], ["Ga", 0.8333, 1.0, 0.1662], ["Ga", 0.6667, 0.1667, 0.1662], ["Ga", 0.8333, 0.5, 0.1662], ["Ga", 0.0, 0.8333, 0.1662], ["Ga", 1.0, 0.3333, 0.1662], ["N", 0.0, 0.5, 0.1798], ["N", 0.1667, 0.8333, 0.1798], ["N", 0.0, 0.0, 0.1798], ["N", 0.1667, 0.3333, 0.1798], ["N", 0.3333, 0.6667, 0.1798], ["N", 0.3333, 0.1667, 0.1798], ["N", 0.5, 0.5, 0.1798], ["N", 0.6667, 0.8333, 0.1798], ["N", 0.5, 0.0, 0.1798], ["N", 0.6667, 0.3333, 0.1798], ["N", 0.8333, 0.6667, 0.1798], ["N", 0.8333, 0.1667, 0.1798], ["Ga", 0.0, 0.5, 0.2216], ["Ga", 0.1667, 0.8333, 0.2216], ["Ga", 0.0, 0.0, 0.2216], ["Ga", 0.1667, 0.3333, 0.2216], ["Ga", 0.3333, 0.6667, 0.2216], ["Ga", 0.3333, 0.1667, 0.2216], ["Ga", 0.5, 0.5, 0.2216], ["Ga", 0.6667, 0.8333, 0.2216], ["Ga", 0.5, 0.0, 0.2216], ["Ga", 0.6667, 0.3333, 0.2216], ["Ga", 0.8333, 0.6667, 0.2216], ["Ga", 0.8333, 0.1667, 0.2216], ["N", 0.1667, 0.6667, 0.2352], ["N", 0.3333, 1.0, 0.2352], ["N", 0.1667, 0.1667, 0.2352], ["N", 0.3333, 0.5, 0.2352], ["N", 0.5, 0.8333, 0.2352], ["N", 0.5, 0.3333, 0.2352], ["N", 0.6667, 0.6667, 0.2352], ["N", 0.8333, 1.0, 0.2352], ["N", 0.6667, 0.1667, 0.2352], ["N", 0.8333, 0.5, 0.2352], ["N", 0.0, 0.8333, 0.2352], ["N", 1.0, 0.3333, 0.2352], ["H", 0.3333, 1.0, 0.257], ["H", 0.1667, 0.1667, 0.257], ["H", 0.3333, 0.5, 0.257], ["H", 0.5, 0.8333, 0.257], ["H", 0.6667, 0.6667, 0.257], ["H", 0.6667, 0.1667, 0.257], ["H", 0.8333, 0.5, 0.257], ["H", 0.0, 0.8333, 0.257], ["H", 1.0, 0.3333, 0.257], ["O", 0.6494, 0.5133, 0.7278], ["Ta", 0.7294, 0.0808, 0.8534], ["O", 0.8367, 0.1353, 0.6392], ["Ta", 0.0968, 0.3773, 0.7168], ["O", 0.137, 0.309, 0.8054], ["Ta", 0.1646, 0.5092, 0.6575], ["O", 0.9834, 0.4539, 0.8608], ["O", 0.8152, 0.839, 0.741], ["O", 0.3257, 0.7988, 0.9088], ["O", 0.8815, 0.3615, 0.91], ["O", 0.2435, 0.4647, 0.6906], ["O", 0.7415, 0.9882, 0.7022], ["Ta", 0.1976, 0.2353, 0.7728], ["O", 0.3787, 0.0089, 0.6889], ["O", 0.9939, 0.1823, 0.7147], ["O", 0.0923, 0.7322, 0.861], ["Ta", 0.3089, 0.1581, 0.9219], ["Ta", 0.5037, 0.1442, 0.6611], ["O", 0.8233, 0.8872, 0.9171], ["O", 0.1223, 0.8292, 0.6382], ["O", 0.3855, 0.2818, 0.7578], ["O", 0.5951, 0.9775, 0.8239], ["O", 0.8762, 0.1856, 0.9667], ["O", 0.6185, 0.6387, 0.8582], ["O", 0.1821, 0.3921, 0.8583], ["O", 0.9944, 0.4948, 0.6369], ["O", 0.041, 0.5186, 0.9629], ["O", 0.643, 0.5186, 0.7893], ["Hf", 0.039, 0.3471, 0.892], ["O", 0.6521, 0.2589, 0.6871], ["O", 0.0507, 0.7449, 0.7956], ["O", 0.3731, 0.7336, 0.8483], ["O", 0.6743, 0.3188, 0.6362], ["O", 0.3426, 0.6759, 0.9585], ["O", 0.8283, 0.698, 0.8954], ["Hf", 0.6334, 0.1192, 0.7886], ["O", 0.6861, 0.4083, 0.8984], ["O", 0.6681, 0.8818, 0.9617], ["O", 0.0605, 0.8353, 0.6973], ["O", 0.6866, 0.0599, 0.9236], ["O", 0.8312, 0.8146, 0.6832], ["Hf", 0.7923, 0.9642, 0.6615], ["O", 0.9347, 0.6442, 0.7471], ["O", 0.3635, 0.005, 0.8694], ["O", 0.4768, 0.9343, 0.7761], ["O", 0.3057, 0.6486, 0.6357], ["O", 0.9904, 0.4774, 0.7947], ["Ta", 0.9821, 0.7692, 0.8287], ["O", 0.9275, 0.1897, 0.8586], ["Ta", 0.847, 0.0211, 0.7357], ["O", 0.7961, 0.2165, 0.818], ["Ta", 0.5804, 0.3933, 0.7589], ["O", 0.3115, 0.1641, 0.9606], ["O", 0.8393, 0.5891, 0.8435], ["O", 0.4638, 0.9719, 0.9631], ["O", 0.4387, 0.4665, 0.8241], ["O", 0.6494, 0.8271, 0.6376], ["O", 0.9829, 0.3917, 0.6848], ["Hf", 0.824, 0.4098, 0.6677], ["O", 0.3259, 0.2144, 0.8604], ["O", 0.8233, 0.7893, 0.8169], ["O", 0.3253, 0.3398, 0.914], ["O", 0.9949, 0.1782, 0.9148], ["Ta", 0.2843, 0.8113, 0.8687], ["O", 0.2089, 0.3732, 0.7484], ["O", 0.971, 0.987, 0.9604], ["O", 0.9558, 0.9478, 0.6389], ["O", 0.0432, 0.0839, 0.7597], ["O", 0.1969, 0.68, 0.683], ["Ta", 0.9529, 0.7807, 0.6581], ["O", 0.1135, 0.9573, 0.8367], ["Ta", 0.6334, 0.6413, 0.8179], ["O", 0.6541, 0.2781, 0.7621], ["O", 0.258, 0.6665, 0.7864], ["Ta", 0.4124, 0.8036, 0.8059], ["Hf", 0.5135, 0.876, 0.9369], ["O", 0.854, 0.691, 0.9602], ["Ta", 0.8577, 0.0567, 0.94], ["O", 0.1579, 0.8069, 0.9599], ["Hf", 0.9606, 0.817, 0.9302], ["Ta", 0.227, 0.8333, 0.7026], ["Ta", 0.0771, 0.6255, 0.7675], ["Hf", 0.8763, 0.5393, 0.8825], ["O", 0.0227, 0.6633, 0.9142], ["O", 0.2061, 0.3768, 0.9625], ["O", 0.3833, 0.184, 0.6399], ["Ta", 0.6783, 0.2578, 0.9185], ["O", 0.2635, 0.1803, 0.8078], ["O", 0.1607, 0.3628, 0.6369], ["O", 0.3031, 0.886, 0.8228], ["O", 0.543, 0.7266, 0.8025], ["O", 0.148, 0.9904, 0.9146], ["O", 0.8652, 0.5925, 0.6833], ["Hf", 0.9956, 0.3597, 0.8255], ["Ta", 0.1563, 0.658, 0.9388], ["O", 0.6792, 0.3052, 0.9569], ["O", 0.6634, 0.1642, 0.8762], ["Ta", 0.325, 0.0688, 0.8331], ["O", 0.0519, 0.4875, 0.7392], ["O", 0.7647, 0.0773, 0.7625], ["Ta", 0.6806, 0.7511, 0.8912], ["O", 0.5199, 0.6843, 0.9142], ["O", 0.1915, 0.5144, 0.915], ["O", 0.2177, 0.7861, 0.7402], ["O", 0.6947, 0.909, 0.8721], ["O", 0.4912, 0.1549, 0.8122], ["Hf", 0.8327, 0.6909, 0.7198], ["O", 0.4723, 0.1543, 0.9159], ["Ta", 0.3436, 0.4901, 0.9376], ["O", 0.4902, 0.5201, 0.9613], ["O", 0.8235, 0.6456, 0.6335], ["O", 0.5215, 0.0206, 0.6379], ["Ta", 0.2785, 0.3233, 0.837]]}, "definitions": "The barrier for holes is the channel's valence edge less the insulator's, and that for electrons is the insulator's conduction edge less the channel's. By our own rule, the glass's valence edge passes over one filled level for every 20 anions, which in oxides usually puts it 0.2 to 0.7 eV under the highest, and with nitrogen can put it further. Its conduction edge passes over up to as many empty levels that are spread over fewer than ten atoms.", "run_times": ["r²SCAN and HSE06 on the channel's crystal (4 atoms): 11 s on 16 vCPUs (Intel Xeon).", "melt, quench and vibrations of the glass with PET-MAD, 6 runs (97 atoms): 1,628 to 2,008 s each on 4 vCPUs (AMD EPYC).", "r²SCAN relaxation of the glass in the DFT code, 6 runs (97 atoms): 129 to 604 s each on 16 vCPUs (AMD EPYC, Intel Xeon).", "levels of the glass in the DFT code, once with HSE06 and twice with dielectric-dependent PBE0, 6 runs (97 atoms): 219 to 440 s each on 16 vCPUs (AMD EPYC, Intel Xeon).", "melt and quench of the insulator on the channel with PET-MAD, 10 runs (281 atoms): 1,398 to 4,377 s each on 16 vCPUs (AMD EPYC).", "r²SCAN relaxation of the stack in the DFT code, 10 runs (371 atoms): 423 to 1,033 s each on 16 vCPUs (AMD EPYC, Intel Xeon)."]}